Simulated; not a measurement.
{"formula": "BaSn5", "space_group": "P6/mmm", "property": "sound speeds, the Debye temperature, and rough estimates of the thermal conductivity", "method": {"name": "Christoffel's equation for sound, starting from the crystal as relaxed in revPBE+D3", "program": "dft", "run_in": "revPBE+D3", "by_quantity": ["Debye temperature, longitudinal speed of sound, transverse speed of sound: revPBE+D3, from the elastic constants"], "in_general": "The elastic constants, from strained cells in the ground state's own method, give the speeds and the Debye temperature. Cahill's model gives the conductivity of a glass, and Slack's formula a rough one for the crystal, with no scattering calculated and the anharmonicity guessed from Poisson's ratio. In our test on 51 measured crystals, with r²SCAN's elastic constants, Slack's was typically off by a factor of 2.6, either way. The ground state's own program gives the stresses. Our own scripts fit the elastic constants to them, and apply the published formulas."}, "structure": {"cell": {"a": 5.34, "c": 6.995}, "sites": [["Ba", "1a", 0, 0, 0], ["Sn", "1b", 0, 0, 0.5], ["Sn", "4h", "1/3", "2/3", 0.2859]], "relaxed_in": "revPBE+D3", "starting_structure": "a calculated one from the Materials Project"}, "values": {"longitudinal_sound_speed_of_a_polycrystal_in_km/s": 3.13, "shear_sound_speed_of_a_polycrystal_in_km/s": 1.69, "Debye_mean_of_the_sound_speeds_in_km/s": 1.86, "highest_sound_speed_in_any_direction_in_km/s": 3.29, "lowest_sound_speed_in_any_direction_in_km/s": 1.35, "acoustic_impedance_of_a_polycrystal_in_MRayl": 22.0, "Debye_temperature_from_the_elastic_constants_in_K": 181, "least_lattice_thermal_conductivity_at_300_K_by_Cahill's_model_in_W/(m_K)": 0.38, "lattice_thermal_conductivity_at_300_K_by_Slack's_formula_in_W/(m_K)": null}, "notes_on_the_results": {"notes": ["Sound, from the elastic constants by the DFT code's revPBE+D3: in a polycrystal 3.13 km/s lengthwise and 1.69 in shear, from a bulk modulus of 42.2 GPa, a shear modulus of 20.0 GPa and a density of 7.03 g/cm³. Its acoustic impedance is 22.0 MRayl.", "The three waves' speeds in km/s are 3.29, 1.86 and 1.35 along a; 3.13, 1.86 and 1.86 along c. Over all directions they range from 1.35 to 3.29.", "Debye temperature: 181 K, from a mean speed of 1.86 km/s, which is over the single crystal's directions and weights the slowest waves most.", "Cahill's model gives 0.38 W/(m K) at 300 K for the conductivity that its lattice would have as a glass, which is roughly the least that it could have.", "In revPBE+D3 it is a metal, whose electrons carry and scatter heat, so Slack's estimate is left out."]}, "run_times": {"this_calculation": ["revPBE+D3 relaxation in a fixed cell for the elastic constants, 4 runs (6 atoms, 1,690 k-points): from 9 s to 97 s (both of those: 4 steps) on 16 vCPUs, summing to 3.6 min."]}}